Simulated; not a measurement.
{"formula": "YIrCuGe2", "space_group": "I-4m2", "property": "orbital make-up of the electronic states", "method": {"name": "r²SCAN, with Löwdin's projections of the states", "program": "our DFT code", "known_error": "In our tests on 61 crystals, our DFT code and VASP agreed within 0.05 eV on a centre and 1 point on a share nine times in ten, but another choice of orbitals often changes a share by 10 to 60% of itself, and typically moves a centre by 0.1 eV, or by 0.3 for an early metal's d and 0.7 for a metal's p."}, "notes": ["Our DFT code projects the states on free atoms' orbitals, made orthogonal by Löwdin's method, and our own script averages over energy, so counts and shares are approximate.", "A shell's centre is the mean energy of the middle 80% of its filled states, over all its element's atoms, and its marks are the means around their 10% and 90% points. Its count includes its share of the bonds, so a formally empty shell has one too.", "Energies are from the Fermi level, and states are counted down to −12 eV, or −17 for Y 4d, Ge 4s and Ge 4p. A shell may have gaps between its marks, so its centre is a mean and needn't be a level. Weight in a distant band can pull a mark far out, and the centre too.", "Densities of states are of both spins, and are converged to about 5%, except beside narrow peaks and in dips. Those at the Fermi level are averaged over about 0.1 eV, so beside a steep edge they take in its tail.", "The rest of the states lies in shells that aren't named, such as most elements' outer s, or in no orbital, as between the atoms. Most metals' empty p shells aren't projected on, so their neighbours' counts and shares take in part of that weight.", "The d shell of Y is wide enough to take in part of the neighbours' states, so its weight in the filled states and at the Fermi level can be too high.", "These states are calculated without spin–orbit coupling, which would split Ir 5d."], "values": {"filled_shells": {"Y 4d": {"electrons_per_atom": 2.1, "centre_eV": -2.76, "lower_mark_eV": -8.4, "upper_mark_eV": -0.3}, "Ir 5d": {"electrons_per_atom": 8.2, "centre_eV": -3.08, "lower_mark_eV": -5.4, "upper_mark_eV": -0.9}, "Cu 3d": {"electrons_per_atom": 9.7, "centre_eV": -3.57, "lower_mark_eV": -4.7, "upper_mark_eV": -2.4}, "Ge 4s": {"electrons_per_atom": 1.3, "centre_eV": -9.74, "lower_mark_eV": -11.4, "upper_mark_eV": -4.4}, "Ge 4p": {"electrons_per_atom": 3.0, "centre_eV": -4.02, "lower_mark_eV": -7.0, "upper_mark_eV": -1.0}}, "states_at_the_fermi_level_per_eV_per_atom": 0.68, "mean_states_per_eV_per_atom_in_ranges_from_the_fermi_level": {"−1.5 to 0 eV": 0.53, "−0.3 to 0 eV": 0.48, "0 to 0.3 eV": 0.58, "0 to 1.5 eV": 0.32}, "shares_at_the_fermi_level_percent": {"Ir 5d": 32, "Y 4d": 27, "Ge 4p": 24, "Cu 3d": 7, "Ge 4s": 3, "the rest": 7}, "states_at_the_fermi_level_per_eV_per_atom_of_its_element": {"Y 4d": 0.91, "Ir 5d": 1.11, "Cu 3d": 0.25, "Ge 4s": 0.045, "Ge 4p": 0.41}}, "structure": {"cell": {"a": 4.106, "c": 10.252}, "sites": [["Y", "2a", 0, 0, 0], ["Ir", "2c", 0, 0.5, 0.25], ["Cu", "2d", 0, 0.5, 0.75], ["Ge", "4e", 0, 0, 0.3793]], "relaxed_in": "r²SCAN", "starting_structure": "a calculated one from the Alexandria database"}, "ground_state": {"method": "r²SCAN", "program": "our DFT code", "energy_above_hull_meV_per_atom": 88, "magnetic_order": "none"}, "notes_on_the_results": {"notes": ["Within 1.5 eV of the Fermi level the density of states, per eV and atom and averaged over about 0.1 eV, is highest (0.71) at the lower end of that range. Within 1.5 eV of the Fermi level it is lowest (0.17) at +1.35 eV."]}, "run_times": {"this_property": ["Our DFT code, r²SCAN single point with density of states (5 atoms, 9×9×9 k-mesh, 17×17×17 k-mesh for the density of states): 37 s on 4 vCPUs (AMD EPYC)."]}}